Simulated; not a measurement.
{"formula": "La4PtAg3", "space_group": "Pmm2", "property": "optical response and colour of a metal", "method": {"name": "r²SCAN", "program": "dft", "known_error": "In our tests on 21 metals, its reflectance near 633 nm missed the measured one by 4 percentage points in the median, but by 19 to 28 in copper, TiN and AuAl₂, and in an earlier test by 38 in VN."}, "notes": ["The spectrum is that of independent particles, without local fields or spin–orbit coupling. The free electrons' damping isn't calculated, but taken as 0.1 eV. The transitions between bands are smeared by 0.1 eV, and their lifetimes, which would smooth peaks and dips, are left out.", "A reflectance is a flat surface's at normal incidence, and the colour is that of its mirror reflection in daylight. They and ε are means over polarisations. The film is free-standing and has that mean ε, and the sunlight is AM1.5G. The sphere is far smaller than the wavelength, and a value for a range is a mean over photon energy. The dip is the lowest clear local minimum from 390 to 750 nm, and its place is only rough.", "r²SCAN puts the filled d bands of Ag too high, so any transitions from them begin too low, in a true metal by some tenths of an eV. r²SCAN misplaces the f levels of La, so the transitions from or to them are unreliable.", "The lowest plasmon is taken as the first energy at which ε₁ rises through zero with an ε₂ under 2, or under 5 if that zero is sharp. The strongest peak of energy loss can lie far higher. Over 8 eV ε₁ often grazes zero, so the plasmon can be many eV wide, and another zero could have counted. Its energy hasn't been tested against measurement."], "structure": {"cell": {"a": 4.03, "b": 4.862, "c": 11.382}, "sites": [["La", "1a", 0, 0, 0], ["La", "1b", 0, 0.5, 0.2909], ["La", "1c", 0.5, 0, 0.5305], ["La", "1d", 0.5, 0.5, 0.7877], ["Pt", "1a", 0, 0, 0.7383], ["Ag", "1b", 0, 0.5, 0.5724], ["Ag", "1c", 0.5, 0, 0.2271], ["Ag", "1d", 0.5, 0.5, 0.0719]], "relaxed_in": "r²SCAN", "starting_structure": "a guess, made by putting other elements into a known structure and scaling its cell"}, "values": {"unscreened_plasma_energy_of_free_electrons_eV": 3.34, "least_unscreened_plasma_energy_over_polarisations_eV": 2.98, "polarisation_of_plasmon_and_onset": "along b", "lowest_plasmon_eV": 11.12, "interband_onset_eV": null, "reflectance_percent": {"450 nm": 42, "550 nm": 45, "633 nm": 57, "650 nm": 59}, "permittivity_at_633_nm": {"ε1": -5.7, "ε2": 9.5}, "dip_in_reflectance": {"wavelength_nm": 400, "reflectance_percent": 37}, "interband_ε2": {"0.5 eV": 77, "0.75 eV": 45, "1 eV": 34, "1.25 eV": 26, "1.5 eV": 18, "2 eV": 9.1, "3 eV": 7.6, "5 eV": 5.0}, "plasmonic_quality_−ε1/ε2_at_633_nm": 0.6, "colour_CIELAB": {"L*": 74, "a*": 6, "b*": 6, "C*": 8}, "sunlight_absorbed_by_an_opaque_piece_percent": 40, "daylight_through_a_10_nm_film_percent": 43, "width_of_hyperbolic_range_eV": 0.0, "absorption_of_a_small_sphere_in_water_um2_per_um3": {"400 to 700 nm": 27, "700 to 1350 nm": 6.3}, "mean_interband_ε2_from_800_to_2500_nm": 37}, "ground_state": {"method": "r²SCAN", "program": "dft", "energy_above_hull_meV_per_atom": 19, "magnetic_order": "none"}, "notes_on_the_results": {"notes": ["The free electrons' plasma energy is 3.34 eV (3.4 along a, 3.6 along b and 3.0 along c). The plasmon is given for light polarised along b, where the crystal conducts best. That polarisation's ε₁ first rises through zero at 2.19 eV, but with an ε₂ of 7.7 that is too damped to count as a plasmon. The lowest zero that is sharp, or has little loss, is the plasmon at 11.12 eV.", "For light polarised along b, the ε₂ of the transitions between bands is already over 1 at 0.3 eV, the lowest energy that is looked at, so no onset is given. A clear window, in which it stays under 1 just above the plasmon, is looked for only where the plasmon lies under 5 eV.", "At 633 nm, by axis, ε is −8.5 + 9.0i along a, −2.8 + 8.1i along b and −5.8 + 11i along c. Depending on the polarisation, it reflects 66% along a, 48% along b and 57% along c, a contrast of 18 points.", "The absorption of a small sphere of it in water has no strong, clear peak between 0.5 and 5 eV, but rises to 80 μm² per μm³ by 5 eV. The sphere's plasmon needs ε₁ near −3.5 and a small ε₂.", "From 2.19 eV to 3.80 eV, ε₁ is negative for one polarisation and positive for another, and that is the widest of several such stretches. But to count as hyperbolic it has to be larger in size than ε₂ in both, and no such range is 0.05 eV wide. Within that stretch it comes nearest at 3.63 eV, where ε is −0.83 + 7.7i along a, 1.8 + 10i along b and −1.5 + 8.4i along c."]}, "run_times": {"this_property": ["r²SCAN single point with independent-particle optics (8 atoms, 288 k-points, 144-point k-mesh for the optics, 177 bands, k·p interpolation between the k-points): 3.2 min on 4 vCPUs (Intel Xeon)."]}}